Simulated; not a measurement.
{"material": "amorphous SiO₂/largely crystalline HfO₂ with an oxide layer of 50% Ca and 50% Mg", "family": "dipole layers between amorphous silica and largely crystalline hafnia", "design": {"dopant": "Mg", "codopant": "Ca", "share": 50}, "added_cations_1e14_per_cm2": {"Ca": 3.63, "Mg": 3.63}, "method": "Learned potentials made this structure. NEP89 quenched the two films, and PET-MAD relaxed them, and then, with every mass set to 25 u, melted the middle of the stack at 5000 K, held it at 3200 K for 4.5 ps, cooled it to 1400 K in 9 ps and then to 100 K, and relaxed it. r²SCAN at 500 eV (PAW, Γ point, dipole correction) then relaxed it for up to 12 steps, towards 0.12 eV/Å. Atoms tagged 0 stayed where the potentials put them, and those tagged 2 moved as one body. The undoped stacks' and crystalline oxides' values were calculated beforehand in the DFT code, with the same PAW files. A threshold shift is the vacuum step of a blank, which is the same stack with a layer of HfO₂, less this stack's.", "check_against_measurements": "This method missed its check: for six elements, differences between mean shifts were 0.32 V off, where 0.25 was allowed and predicting no change gives 0.44. That supports a large change's direction, and not its size. The other quantities are unchecked. No measured shift was compared for Ca.", "limits": "There is no silicon channel, gate metal or fixed charge, and the layer was put at the interface by hand. The potentials have no explicit long-range electrostatics. PET-MAD's energies favour large dipoles more than r²SCAN's do, so it probably exaggerates differences between layers. The slab's free faces can set its gap. The melt's height is fixed by an assumed volume for each oxide, which the added thickness mostly repeats.", "note": "This is one small glass. Its step scatters from glass to glass by 0.6 to 1.2 V, depending on the layer, so only the mean of many is a prediction. A state's shares are as the DFT code divides it among the atoms, and another division would give other shares.", "zero_of_the_shifts": "The blank only adds HfO₂ to HfO₂, which should shift nothing, yet its vacuum step lies 0.26 ± 0.05 V from that of the stack with no layer, for an unknown cause. So the zero of these shifts is unsure by about that much, and those from the blank were mostly more negative than the measured ones.", "threshold_shift_of_all_cells_V": {"mean": -0.598, "standard_error": 0.076, "cells": 128, "mean_from_the_stack_with_no_layer": -0.333}, "r2SCAN": {"vacuum_step_hafnia_less_silica_eV": -2.047, "slab_gap_eV": 3.855, "highest_filled_state_shares": {"Si": 0.05, "O": 0.92, "Hf": 0.0, "Mg": 0.0, "Ca": 0.03}, "lowest_empty_state_shares": {"Si": 0.02, "O": 0.43, "Hf": 0.48, "Mg": 0.05, "Ca": 0.02}, "threshold_shift_V": 0.574, "largest_force_left_eV_per_angstrom": 0.062, "dopants": {"Ca": {"effective_coordination_number": 4.82, "oxygen_bond_angstrom": 2.313, "share_of_its_oxygens_on_Si": 0.5, "share_of_its_oxygens_on_Hf": 0.7}, "Mg": {"effective_coordination_number": 4.07, "oxygen_bond_angstrom": 1.989, "share_of_its_oxygens_on_Si": 0.47, "share_of_its_oxygens_on_Hf": 0.67}}, "Si_O_Si_bridges": 41, "oxygens_on_one_Si": 14, "O_O_bonds": 0}, "structure_from_the_learned_potentials": {"cell_angstrom": [10.5, 10.5, 28.0], "elements": "Si Si O O O O O Si O O Si O O O Si O O O Si O O Si Si O O O O Si O O O O Si O Si O Si O Si O O O O O Si O Si Si Si O O Si Si O O O O O O Si O O O O O Si O Si Si O Si O O O O Hf O Hf Hf Hf O O O O O O Hf Hf Hf O O O Hf Hf Hf O O O O O Hf O O O O Hf Hf O O Hf O Hf O O O Hf Hf O O O Hf Hf O O Hf O Hf Hf O Hf O Hf O O O O O O O O O O O O O Mg Mg O Ca O O Ca Mg Mg O O O O Ca Ca", "tags": "0001110101000000110010010001101100011110110111111000000001011011000101102221221221121121121221121121222211112222121212121211112221221111111122221111111111111111", "positions_angstrom": [[7.484, 8.54, 6.09], [7.099, 0.85, 6.078], [1.597, 6.34, 5.747], [6.652, 1.051, 13.676], [5.428, 4.573, 12.086], [8.148, 8.306, 10.537], [4.735, 9.194, 8.756], [1.939, 9.057, 11.657], [6.748, 2.186, 5.212], [8.577, 0.064, 11.508], [2.865, 2.581, 6.215], [6.34, 3.605, 7.322], [8.898, 7.745, 6.136], [1.711, 3.65, 5.778], [1.023, 4.974, 6.389], [5.766, 0.5, 6.978], [2.849, 4.46, 12.762], [6.938, 2.671, 11.058], [5.43, 6.338, 5.853], [4.28, 2.982, 5.574], [4.943, 9.884, 14.681], [6.027, 9.98, 8.228], [9.657, 0.68, 7.908], [9.748, 2.822, 11.44], [5.428, 6.012, 7.468], [2.886, 7.628, 7.704], [1.308, 4.886, 7.991], [3.995, 3.856, 11.823], [1.363, 6.365, 10.286], [9.919, 5.189, 6.197], [6.831, 0.056, 9.509], [3.551, 7.344, 15.444], [6.574, 5.019, 8.105], [10.076, 2.051, 8.703], [5.82, 3.424, 5.781], [1.513, 2.781, 10.095], [5.853, 10.191, 13.373], [3.833, 2.251, 12.398], [2.393, 7.917, 14.433], [6.456, 7.503, 5.424], [3.65, 1.218, 10.006], [10.004, 4.599, 9.652], [7.07, 8.876, 7.638], [2.721, 8.066, 12.81], [6.752, 4.225, 11.139], [6.519, 4.929, 9.698], [9.218, 3.936, 12.568], [3.754, 0.818, 11.573], [8.19, 9.865, 10.054], [3.097, 2.569, 7.814], [2.08, 8.963, 5.618], [1.762, 10.338, 6.448], [2.645, 7.499, 6.1], [8.332, 1.097, 7.098], [2.472, 10.2, 7.892], [7.482, 9.965, 5.278], [10.321, 6.966, 8.148], [2.563, 8.843, 10.163], [4.007, 6.961, 5.41], [0.536, 5.806, 9.097], [4.987, 10.373, 11.978], [2.395, 1.121, 5.694], [9.404, 10.041, 9.003], [3.814, 3.788, 10.2], [0.201, 0.15, 6.778], [9.241, 6.435, 7.026], [7.943, 5.784, 7.718], [10.423, 3.056, 9.925], [3.154, 8.936, 8.626], [0.374, 8.768, 11.932], [2.986, 2.608, 9.426], [5.884, 4.93, 5.126], [5.686, 4.191, 20.858], [5.688, 7.691, 20.851], [8.214, 0.698, 21.052], [0.133, 7.867, 18.807], [8.211, 7.696, 21.049], [4.43, 0.691, 22.435], [5.875, 0.706, 18.735], [9.679, 4.193, 22.447], [2.96, 7.688, 21.042], [3.963, 7.152, 18.09], [3.791, 4.445, 17.824], [0.439, 0.704, 20.854], [9.562, 5.827, 19.015], [1.653, 5.875, 19.077], [4.431, 4.189, 22.441], [8.27, 5.584, 17.48], [2.754, 2.589, 17.162], [5.72, 2.443, 22.815], [9.104, 7.58, 17.32], [0.435, 4.191, 20.864], [9.68, 7.694, 22.436], [10.174, 7.634, 15.466], [0.378, 4.271, 18.73], [3.28, 2.437, 22.87], [1.645, 9.264, 19.229], [1.477, 2.558, 19.107], [0.471, 9.446, 22.798], [3.56, 2.574, 15.402], [1.848, 9.442, 21.331], [0.437, 7.69, 20.854], [2.964, 0.694, 21.045], [3.281, 9.439, 22.856], [9.396, 3.74, 17.363], [8.211, 9.496, 17.282], [5.636, 4.06, 18.604], [6.682, 4.388, 16.984], [8.53, 5.949, 22.869], [9.683, 0.695, 22.439], [5.69, 0.701, 20.856], [1.844, 2.441, 21.344], [6.984, 0.577, 17.057], [5.719, 9.442, 22.803], [4.59, 2.058, 17.927], [7.096, 5.944, 21.341], [10.01, 3.767, 15.289], [8.211, 4.194, 21.061], [1.718, 0.812, 17.112], [3.281, 5.944, 22.867], [5.651, 7.908, 18.71], [7.098, 9.446, 21.339], [2.364, 0.099, 12.062], [6.89, 8.924, 13.21], [8.815, 8.675, 12.345], [6.8, 2.514, 19.264], [4.428, 7.688, 22.431], [1.843, 5.938, 21.343], [8.532, 9.445, 22.867], [2.663, 6.04, 17.194], [0.47, 5.946, 22.815], [7.096, 2.445, 21.346], [7.068, 9.447, 19.214], [0.762, 2.273, 14.868], [9.512, 9.664, 15.715], [9.725, 9.728, 18.563], [6.668, 5.937, 19.079], [1.288, 6.716, 14.567], [6.67, 8.001, 16.961], [1.395, 4.292, 16.818], [8.532, 2.444, 22.875], [5.719, 5.943, 22.807], [0.472, 2.441, 22.818], [2.96, 4.19, 21.058], [8.074, 4.892, 11.921], [2.428, 2.841, 13.868], [0.748, 0.542, 18.874], [1.196, 7.52, 17.12], [2.859, 9.284, 17.224], [8.636, 3.048, 13.844], [4.621, 9.672, 18.482], [5.743, 7.808, 14.94], [0.659, 0.366, 15.479], [7.865, 1.652, 12.338], [9.337, 5.684, 15.731], [10.438, 4.623, 13.367], [9.146, 7.472, 13.83], [1.618, 9.211, 15.021], [1.334, 6.05, 12.364], [5.68, 1.749, 15.53]]}, "structure_after_r2SCAN": {"cell_angstrom": [10.5, 10.5, 28.0], "elements": "Si Si O O O O O Si O O Si O O O Si O O O Si O O Si Si O O O O Si O O O O Si O Si O Si O Si O O O O O Si O Si Si Si O O Si Si O O O O O O Si O O O O O Si O Si Si O Si O O O O Hf O Hf Hf Hf O O O O O O Hf Hf Hf O O O Hf Hf Hf O O O O O Hf O O O O Hf Hf O O Hf O Hf O O O Hf Hf O O O Hf Hf O O Hf O Hf Hf O Hf O Hf O O O O O O O O O O O O O Mg Mg O Ca O O Ca Mg Mg O O O O Ca Ca", "tags": "0001110101000000110010010001101100011110110111111000000001011011000101102221221221121121121221121121222211112222121212121211112221221111111122221111111111111111", "positions_angstrom": [[7.484, 8.54, 6.09], [7.099, 0.85, 6.078], [1.597, 6.34, 5.747], [6.64, 0.937, 13.708], [5.53, 4.559, 12.06], [8.242, 8.259, 10.531], [4.735, 9.194, 8.756], [2.055, 9.035, 11.644], [6.748, 2.186, 5.212], [8.64, 0.023, 11.482], [2.865, 2.581, 6.215], [6.34, 3.605, 7.322], [8.898, 7.745, 6.136], [1.711, 3.65, 5.778], [1.023, 4.974, 6.389], [5.766, 0.5, 6.978], [2.985, 4.341, 12.689], [6.952, 2.617, 11.061], [5.43, 6.338, 5.853], [4.28, 2.982, 5.574], [4.958, 9.452, 14.559], [6.027, 9.98, 8.228], [9.657, 0.68, 7.908], [9.767, 2.706, 11.395], [5.428, 6.012, 7.468], [2.886, 7.628, 7.704], [1.308, 4.886, 7.991], [4.145, 3.782, 11.749], [1.443, 6.49, 10.188], [9.919, 5.189, 6.197], [6.851, 0.012, 9.52], [3.829, 6.99, 15.109], [6.574, 5.019, 8.105], [10.076, 2.051, 8.703], [5.82, 3.424, 5.781], [1.584, 2.699, 10.103], [5.9, 10.042, 13.395], [4.068, 2.178, 12.295], [2.695, 7.724, 14.178], [6.456, 7.503, 5.424], [3.744, 1.147, 9.96], [10.146, 4.596, 9.768], [7.07, 8.876, 7.638], [2.934, 7.935, 12.566], [6.841, 4.179, 11.117], [6.585, 4.9, 9.696], [9.29, 3.81, 12.534], [3.92, 0.731, 11.518], [8.221, 9.82, 10.045], [3.097, 2.569, 7.814], [2.08, 8.963, 5.618], [1.762, 10.338, 6.448], [2.645, 7.499, 6.1], [8.332, 1.097, 7.098], [2.472, 10.2, 7.892], [7.482, 9.965, 5.278], [10.321, 6.966, 8.148], [2.562, 8.887, 10.126], [4.007, 6.961, 5.41], [0.574, 5.833, 9.086], [5.126, 10.262, 11.94], [2.395, 1.121, 5.694], [9.417, 10.025, 8.983], [3.907, 3.731, 10.14], [0.201, 0.15, 6.778], [9.241, 6.435, 7.026], [7.943, 5.784, 7.718], [10.496, 3.011, 9.929], [3.154, 8.936, 8.626], [0.503, 8.817, 12.017], [3.052, 2.538, 9.414], [5.884, 4.93, 5.126], [6.128, 4.125, 20.532], [6.13, 7.626, 20.525], [8.656, 0.632, 20.726], [0.548, 7.833, 18.482], [8.653, 7.63, 20.723], [4.871, 0.625, 22.109], [6.329, 0.652, 18.401], [10.121, 4.128, 22.121], [3.401, 7.622, 20.716], [4.383, 7.107, 17.711], [4.184, 4.377, 17.576], [0.881, 0.638, 20.528], [9.998, 5.769, 18.739], [2.087, 5.781, 18.794], [4.873, 4.123, 22.114], [8.661, 5.514, 17.27], [3.194, 2.501, 16.91], [6.161, 2.377, 22.489], [9.447, 7.514, 17.062], [0.877, 4.126, 20.538], [10.122, 7.628, 22.11], [10.465, 7.506, 15.175], [0.793, 4.196, 18.449], [3.722, 2.371, 22.544], [2.069, 9.191, 18.899], [1.914, 2.478, 18.805], [0.913, 9.38, 22.472], [4.025, 2.59, 15.178], [2.29, 9.376, 21.005], [0.879, 7.624, 20.527], [3.405, 0.628, 20.718], [3.723, 9.373, 22.53], [9.744, 3.615, 17.184], [8.58, 9.441, 16.922], [6.018, 3.987, 18.346], [7.048, 4.29, 16.681], [8.972, 5.883, 22.542], [10.125, 0.629, 22.112], [6.132, 0.636, 20.53], [2.286, 2.376, 21.018], [7.425, 0.586, 16.731], [6.161, 9.376, 22.476], [5.045, 2.049, 17.675], [7.538, 5.878, 21.014], [10.352, 3.627, 15.153], [8.653, 4.129, 20.735], [2.187, 0.717, 16.782], [3.723, 5.878, 22.54], [6.043, 7.871, 18.38], [7.54, 9.38, 21.013], [2.535, 0.059, 12.089], [7.061, 8.885, 13.187], [8.95, 8.634, 12.32], [7.25, 2.46, 18.951], [4.87, 7.623, 22.104], [2.285, 5.873, 21.017], [8.974, 9.379, 22.541], [3.054, 5.94, 16.898], [0.912, 5.88, 22.488], [7.537, 2.379, 21.02], [7.512, 9.385, 18.875], [1.062, 2.129, 14.648], [9.834, 9.551, 15.31], [10.165, 9.702, 18.134], [7.087, 5.868, 18.774], [1.517, 6.589, 14.262], [7.033, 7.946, 16.632], [1.766, 4.171, 16.529], [8.974, 2.378, 22.548], [6.161, 5.877, 22.481], [0.913, 2.375, 22.491], [3.402, 4.124, 20.732], [8.152, 4.799, 11.931], [2.733, 2.693, 13.754], [1.192, 0.461, 18.532], [1.56, 7.383, 16.822], [3.374, 9.217, 16.792], [8.733, 2.94, 13.848], [5.048, 9.634, 18.185], [6.057, 7.476, 14.661], [1.038, 0.207, 15.182], [7.834, 1.534, 12.317], [9.754, 5.558, 15.569], [10.573, 4.469, 13.236], [9.223, 7.268, 13.688], [1.974, 9.026, 14.807], [1.466, 5.841, 12.165], [6.356, 2.292, 15.381]]}, "run_times": ["melt and quench of 2 cells with the learned potential PET-MAD, 64 runs (160 atoms): 2,110 to 10,808 s each on 4 vCPUs (AMD EPYC, Intel Xeon).", "r²SCAN relaxation, 128 runs (160 atoms): 82 to 822 s each on 16 vCPUs (AMD EPYC, Intel Xeon).", "HSE06 single point, 4 runs (160 atoms): 378 to 899 s each on 16 vCPUs (AMD EPYC, Intel Xeon)."]}